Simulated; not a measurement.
{"formula": "ErMg2", "space_group": "P6_3/mmc", "property": "orbital make-up of the electronic states", "method": {"name": "r²SCAN, with Löwdin's projections of the states", "program": "our DFT code", "known_error": "In our tests on 61 crystals, our DFT code and VASP agreed within 0.05 eV on a centre and 1 point on a share nine times in ten, but another choice of orbitals often changes a share by 10 to 60% of itself, and typically moves a centre by 0.1 eV, or by 0.3 for an early metal's d and 0.7 for a metal's p."}, "notes": ["Our DFT code projects the states on free atoms' orbitals, made orthogonal by Löwdin's method, and our own script averages over energy, so counts and shares are approximate.", "A shell's centre is the mean energy of the middle 80% of its filled states, over all its element's atoms, and its marks are the means around their 10% and 90% points. Its count includes its share of the bonds, so a formally empty shell has one too.", "Energies are from the Fermi level, and states are counted down to −17 eV. A shell may have gaps between its marks, so its centre is a mean and needn't be a level. Weight in a distant band can pull a mark far out, and the centre too.", "Densities of states are of both spins, and are converged to about 5%, except beside narrow peaks and in dips. Those at the Fermi level are averaged over about 0.1 eV, so beside a steep edge they take in its tail.", "The rest of the states lies in shells that aren't named, such as most elements' outer s, or in no orbital, as between the atoms. Most metals' empty p shells aren't projected on, so their neighbours' counts and shares take in part of that weight.", "The d shell of Er is wide enough to take in part of the neighbours' states, so its weight in the filled states and at the Fermi level can be too high.", "The remaining notes are on the crystal's structure and ground state.", "Er is calculated as trivalent, with its 4f electrons held in the core, so their moment and levels are left out. Its PAW file is pslibrary's, regenerated with an added f projector that was set by agreement with VASP."], "values": {"filled_shells": {"Er 5d": {"electrons_per_atom": 2.4, "centre_eV": -1.22, "lower_mark_eV": -3.2, "upper_mark_eV": -0.2}}, "states_at_the_fermi_level_per_eV_per_atom": 0.84, "mean_states_per_eV_per_atom_in_ranges_from_the_fermi_level": {"−1.5 to 0 eV": 0.65, "−0.3 to 0 eV": 0.83, "0 to 0.3 eV": 0.96, "0 to 1.5 eV": 0.7}, "shares_at_the_fermi_level_percent": {"Er 5d": 64, "the rest": 36}, "states_at_the_fermi_level_per_eV_per_atom_of_its_element": {"Er 5d": 1.61}}, "structure": {"cell": {"a": 5.997, "c": 9.763}, "sites": [["Er", "4f", "1/3", "2/3", 0.0638], ["Mg", "2a", 0, 0, 0], ["Mg", "6h", 0.829, 0.658, 0.25]], "relaxed_in": "r²SCAN", "starting_structure": "a measured one from the Crystallography Open Database"}, "ground_state": {"method": "r²SCAN", "program": "our DFT code", "energy_above_hull_meV_per_atom": 0, "magnetic_order_without_4f_moments": "none"}, "notes_on_the_results": {"notes": ["Within 1.5 eV of the Fermi level the density of states, per eV and atom and averaged over about 0.1 eV, is highest (1.16) at +0.50 eV. It stays above half of that from −0.83 to +0.93 eV. Within 1.5 eV of the Fermi level it is lowest (0.17) at +1.30 eV."]}, "run_times": {"this_property": ["Our DFT code, r²SCAN single point with density of states (12 atoms, 196 k-points, 1,183-point k-mesh for the density of states): 14 s on 16 vCPUs (AMD EPYC)."]}}